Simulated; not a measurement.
{"formula": "Ca(OH)Cl", "space_group": "P6_3mc", "property": "point defect", "of": {"defect": "Cl on O's site"}, "method": {"name": "r²SCAN supercell at one k-point, searched from several starting structures in PBEsol, relaxed in VASP, given its energies by single points in our DFT code, corrected for its size, and set against HSE06's band edges", "program": "VASP 6.6.1 for the supercells' structures, with our DFT code for their energies, our DFT code for the band edges and the permittivity, and pydefect 0.10.1 for the correction", "known_error": "This sort of defect wasn't checked systematically, but donors' levels deeper than 0.1 eV were 0.4 eV from measured ones on average, and anion vacancies' 0.6 eV; formation energies were 0.5 eV off for Schottky and Frenkel pairs, nearly all in halides, and a like calculation of neutral oxygen vacancies was 0.8 eV off. All those tests but the oxygen vacancies' had VASP's energies for the supercells, and not our DFT code's. The cells weren't relaxed again in our DFT code, which would usually change the energies only slightly."}, "notes": ["Charges from +1 to −1 were calculated, in a supercell of 56 atoms whose images lie 10.2 Å apart. There, at one mean-value k-point, away from Γ, VASP relaxed 13 defect structures with PBEsol, and then, with r²SCAN, the best at each charge that the defect held. A relaxation stops, often at its first step in the second functional, once it is predicted to gain under 4 meV more in the first or 8 meV in the second, and that gain is counted. One that runs out of steps may have up to 50 meV left. The size correction (after Kumagai and Oba) uses a static permittivity of 6.2 to 7.0 by axis.", "The remaining notes are on the crystal's structure and ground state.", "The gap in r²SCAN is typically 20 to 30% too narrow, by our tests."], "caution": "Some of these results are doubtful; see the notes after them.", "structure": {"cell": {"a": 3.866, "c": 9.81}, "sites": [["Ca", "2b", "1/3", "2/3", 0], ["O", "2a", 0, 0, 0.0667], ["H", "2a", 0, 0, 0.1652], ["Cl", "2b", "1/3", "2/3", 0.3164]], "relaxed_in": "r²SCAN", "starting_structure": "a calculated one from the Materials Project"}, "values": {"host_band_gap_eV": 6.89, "stable_charges": [1, -1], "transition_levels": [{"charges": "+1/-1", "above_valence_band_eV": 4.16, "below_conduction_band_eV": 2.73}], "formation_energy_with_fermi_level_at_valence_band_top_eV": {"+1": -1.34, "0": 3.55, "-1": 6.98}, "formation_energy_with_fermi_level_in_mid_gap_eV": 2.11, "growth_for_these_energies": {"favours_the_defect": "most", "chemical_potentials_from_elements_at_0_K_eV": {"Cl": -1.32, "O": -1.8}, "in_equilibrium_with": ["H₂ gas at 1000 K and 1 bar", "solid CaCl₂ from the Materials Project"]}, "opposite_growth": {"chemical_potentials_from_elements_at_0_K_eV": {"Cl": -1.69, "O": -1.1}, "in_equilibrium_with": ["O₂ gas at 1000 K and 1 bar", "solid Ca(OH)₂ from the Materials Project", "solid CaO from the Materials Project"], "adds_to_formation_energy_eV": 1.06}}, "ground_state": {"method": "r²SCAN", "program": "our DFT code", "energy_above_hull_meV_per_atom": 0, "magnetic_order": "none"}, "notes_on_the_results": {"notes": ["Aligned by the mean electrostatic potential, HSE06's valence-band top lies 0.62 eV below r²SCAN's, and its conduction-band bottom 0.17 eV above r²SCAN's, whose gap is 6.11 eV with the supercell's settings. Unless it is said below, a deep level stays put while those edges move, so its depth changes by that edge's shift.", "The formation energies and levels are from single points in our DFT code with r²SCAN, at the same k-point, on the structures that VASP relaxed: the perfect cell's and the defect's at charges of +1, 0 and −1. The elements' energies are our DFT code's too, as the chemical potentials are. The structures, the spins and the orbitals that decide which states count are VASP's. So are r²SCAN's own gap and band edges above.", "The level (+1/−1) takes more than one electron at once (negative U), and there the charge 0 lies 0.73 eV higher.", "At a charge of +1, it has 3 Ca at 2.63 to 2.68 Å, 1 H at 2.64 Å and 1 Cl at 3.18 Å, where O had 1 H at 0.97 Å, 3 Ca at 2.33 Å and 1 Cl at 3.31 Å, and lies 0.3 Å off the site, and one H atom has moved 2.7 Å away from the defect's site. At a charge of −1, it has 3 Ca at 2.56 to 2.68 Å, 1 H at 2.66 Å and 1 Cl at 3.10 Å, where O had 1 H at 0.97 Å and 3 Ca at 2.33 Å, and lies 0.5 Å off the site, and one H atom has moved 2.4 Å off its site.", "Cl₂, H₂ and O₂ are taken as no richer than at 1000 K and 1 bar, and all else is at 0 K. With the Fermi level less than 1.34 eV above the valence-band top its energy is below zero, so it would form until it had pushed the Fermi level back. The supercell's shape and volume were held, and the strain around this Cl reaches its images, so the formation energies may be too high or too low.", "Only the nearest neighbours are listed, so longer bonds may be left out. HSE06 often makes so wide a gap too narrow, by a few tenths of an eV or, in the widest, by over 2 eV, so levels may lie further from one edge or both than is given, and one just inside the true gap may be missed. The edges' error also passes into the formation energies of charged states, and of those with a shallow or localised carrier."]}, "run_times": {"this_property": ["Our DFT code, r²SCAN single point (8 atoms, 108 k-points): 7 s on 4 vCPUs (Intel Xeon).", "Our DFT code, HSE06 single point with band energies (8 atoms, 50 k-points, bands at 1 k-point): 7 s on 16 vCPUs (AMD EPYC).", "Our DFT code, r²SCAN single point with band energies (8 atoms, 192 k-points, bands at 4 k-points): 8 s on 4 vCPUs (Intel Xeon).", "Our DFT code, r²SCAN DFPT Γ-point phonons, permittivity and Born charges with their ground state (8 atoms, 108 k-points, further k-points of its own for the field's response): 23 s on 4 vCPUs (AMD EPYC).", "pydefect, finite-size charge corrections, 11 runs: 1 to 3 s each on 4 vCPUs (AMD EPYC), summing to 25 s.", "Our DFT code, r²SCAN single point, 4 runs (56 atoms, 1 k-point): from 15 s (charged cell) to 32 s (spin-polarised) on 4 vCPUs (Intel Xeon), summing to 80 s.", "Its runs, timed or not, include those on the perfect crystal, and any on an element, but not those behind its hull of competing phases."]}}